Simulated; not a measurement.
{"formula": "BaCoF4", "space_group": "Cc", "property": "Bader charges", "method": {"name": "r²SCAN+U (U = 2.3 eV on Co), with Bader's analysis of the density", "program": "our DFT code", "known_error": "In our tests on over 100 crystals, our DFT code's and VASP's mean charges of an element differed by 0.01 e in the median, and by about 0.3 e at most, in perchlorates, where our DFT code's match a calculation with all the electrons."}, "notes": ["A Bader charge is not an oxidation state: in a salt it's usually smaller, and in an alloy it also counts how the atoms share the space.", "Our own script averages the atoms' charges, and gives any maximum of the density on a bond between two like atoms of a non-metal or metalloid to those atoms.", "The remaining notes are on the crystal's structure and ground state.", "In our tests on five chlorides and bromides, the gap in r²SCAN with a U was up to 1.5 eV too narrow. We have tested no fluoride, whose gap may be several eV too narrow.", "r²SCAN+U can choose the wrong magnetic order, or give one to a crystal that really has none.", "With a U, an order of the d orbitals can distort a crystal far more than it really does."], "values": {"mean_charges_e": {"Ba": 1.74, "Co": 1.53, "F": -0.82}, "mean_basin_volumes_Å3": {"Ba": 23.5, "Co": 9.1, "F": 14.3}}, "structure": {"cell": {"a": 4.199, "b": 14.545, "c": 5.872, "beta": 90.09}, "sites": [["Ba", "4a", 0, 0.1463, 0], ["Co", "4a", 0.0032, 0.412, 0.9576], ["F", "4a", 0, 0.3335, 0.2348], ["F", "4a", 0.0028, 0.0781, 0.4491], ["F", "4a", 0.0071, 0.4714, 0.6395], ["F", "4a", 0.4976, 0.2004, 0.2587]], "relaxed_in": "r²SCAN+U (U = 2.3 eV on Co)", "starting_structure": "a measured one from the Crystallography Open Database"}, "ground_state": {"method": "r²SCAN+U", "program": "our DFT code", "energy_above_hull_meV_per_atom": 1, "magnetic_order": "antiferromagnetic"}, "notes_on_the_results": {"notes": ["The remaining notes are on the crystal's structure and ground state.", "The crystal's structure is within 0.1 Å of space group Cmc2_1.", "The crystal's relaxation began in space group Cmc2_1 with 12 atoms in the primitive cell, and didn't keep that symmetry."]}, "run_times": {"this_property": ["Our DFT code, r²SCAN+U single point with Bader charges (24 atoms, 120 k-points, spin-polarised): 91 s on 16 vCPUs (AMD EPYC)."]}}